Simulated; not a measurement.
{"formula": "PuAgCd", "space_group": "P-6m2", "property": "orbital make-up of the electronic states", "method": {"name": "r²SCAN, with Löwdin's projections of the states", "program": "our DFT code", "known_error": "In our tests on 61 crystals, our DFT code and VASP agreed within 0.05 eV on a centre and 1 point on a share nine times in ten, but another choice of orbitals often changes a share by 10 to 60% of itself, and typically moves a centre by 0.1 eV, or by 0.3 for an early metal's d and 0.7 for a metal's p."}, "notes": ["Our DFT code projects the states on free atoms' orbitals, made orthogonal by Löwdin's method, and our own script averages over energy, so counts and shares are approximate.", "A shell's centre is the mean energy of the middle 80% of its filled states, over all its element's atoms, and its marks are the means around their 10% and 90% points. Its count includes its share of the bonds, so a formally empty shell has one too.", "In our tests against measurement (in arXiv:1505.05245 and arXiv:2007.11150), r²SCAN put the d states of Zn and Cd 1.6 to 3.2 eV too high.", "Energies are from the Fermi level, and states are counted down to −12 eV, or −17 for Pu 6d and Cd 4d. A shell may have gaps between its marks, so its centre is a mean and needn't be a level. Weight in a distant band can pull a mark far out, and the centre too.", "In reality the 5f states of Pu are much changed by spin–orbit coupling and by correlation, which are left out, so their figures are only a rough guide.", "Densities of states are of both spins, and are converged to about 5%, except beside narrow peaks and in dips. Those at the Fermi level are averaged over about 0.1 eV, so beside a steep edge they take in its tail.", "The rest of the states lies in shells that aren't named, such as most elements' outer s, or in no orbital, as between the atoms. Most metals' empty p shells aren't projected on, so their neighbours' counts and shares take in part of that weight.", "The d shell of Pu is wide enough to take in part of the neighbours' states, so its weight in the filled states and at the Fermi level can be too high.", "The remaining notes are on the crystal's structure and ground state.", "A partly filled 5f shell has several states in r²SCAN, and a calculation can end in one that is up to 0.1 eV per atom above the lowest, with another gap and another ranking of the magnetic orders. In our tests, r²SCAN's volumes for metals with moments on plutonium ran from 6% too small to 10% too large.", "The ground state's moments on plutonium are the spins alone, without the orbital moments that spin–orbit coupling brings. The real moments on plutonium, and their order, may be quite different, and in many such metals they vanish.", "DFT can miss strong correlation in the 5f bands of plutonium, so the real states at the Fermi level may be quite different.", "r²SCAN can give a metal moments that are too large, or that the real one lacks, and can choose the wrong order."], "structure": {"cell": {"a": 5.084, "c": 2.997}, "sites": [["Pu", "1a", 0, 0, 0], ["Ag", "1d", "1/3", "2/3", 0.5], ["Cd", "1f", "2/3", "1/3", 0.5]], "relaxed_in": "r²SCAN", "starting_structure": "a calculated one from the Open Quantum Materials Database"}, "values": {"filled_shells": {"Pu 6d": {"electrons_per_atom": 2.9, "centre_eV": -2.26, "lower_mark_eV": -5.6, "upper_mark_eV": -0.5}, "Pu 5f": {"electrons_per_atom": 5.5, "centre_eV": -1.1, "lower_mark_eV": -1.8, "upper_mark_eV": -0.4}, "Ag 4d": {"electrons_per_atom": 9.8, "centre_eV": -4.91, "lower_mark_eV": -5.5, "upper_mark_eV": -4.1}, "Cd 4d": {"electrons_per_atom": 9.9, "centre_eV": -9.15, "lower_mark_eV": -9.4, "upper_mark_eV": -8.8}}, "states_at_the_fermi_level_per_eV_per_atom": 1.07, "mean_states_per_eV_per_atom_in_ranges_from_the_fermi_level": {"−1.5 to 0 eV": 1.38, "−0.3 to 0 eV": 0.77, "0 to 0.3 eV": 1.02, "0 to 1.5 eV": 0.76}, "shares_at_the_fermi_level_percent": {"Pu 5f": 57, "Pu 6d": 27, "Ag 4d": 2, "the rest": 14}, "states_at_the_fermi_level_per_eV_per_atom_of_its_element": {"Pu 6d": 0.86, "Pu 5f": 1.84, "Ag 4d": 0.055, "Cd 4d": 0.012}}, "ground_state": {"method": "r²SCAN", "program": "our DFT code", "energy_above_hull_meV_per_atom": 0, "magnetic_order": "antiferromagnetic"}, "notes_on_the_results": {"notes": ["Within 1.5 eV of the Fermi level the density of states, per eV and atom and averaged over about 0.1 eV, is highest (2.22) at −1.10 eV. It stays above half of that from −1.73 to −0.53 eV, which reaches beyond those 1.5 eV. Within 1.5 eV of the Fermi level it is lowest (0.48) at +1.15 eV."]}, "run_times": {"this_property": ["Our DFT code, r²SCAN single point with density of states (6 atoms, 336 k-points, 2,288-point k-mesh for the density of states, spin-polarised): 73 s on 16 vCPUs (Intel Xeon)."]}}